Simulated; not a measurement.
{"formula": "Y2Ni2Al", "space_group": "Cmmm", "property": "Bader charges", "method": {"name": "r²SCAN, with Bader's analysis of the density", "program": "our DFT code", "known_error": "In our tests on over 100 crystals, our DFT code's and VASP's mean charges of an element differed by 0.01 e in the median, and by about 0.3 e at most, in perchlorates, where our DFT code's match a calculation with all the electrons."}, "notes": ["A Bader charge is not an oxidation state: in a salt it's usually smaller, and in an alloy it also counts how the atoms share the space.", "Our own script averages the atoms' charges, and gives any maximum of the density on a bond between two like atoms of a non-metal or metalloid to those atoms.", "Electrons between the atoms, as in an electride, count as an atom's unless the density has a maximum there."], "caution": "The crystal's structure or ground state is in some doubt; see the notes after the results.", "values": {"mean_charges_e": {"Y": 1.55, "Ni": -1.26, "Al": -0.57}, "mean_basin_volumes_Å3": {"Y": 15.9, "Ni": 19.7, "Al": 24.9}}, "structure": {"cell": {"a": 3.841, "b": 13.57, "c": 3.69}, "sites": [["Y", "4i", 0, 0.1321, 0], ["Ni", "4j", 0, 0.3041, 0.5], ["Al", "2c", 0.5, 0, 0.5]], "relaxed_in": "r²SCAN", "starting_structure": "a calculated one from the Alexandria database"}, "ground_state": {"method": "r²SCAN", "program": "our DFT code", "energy_above_hull_meV_per_atom": 49, "magnetic_order": "none"}, "notes_on_the_results": {"notes": ["The remaining notes are on the crystal's structure and ground state.", "The crystal lies 49 meV per atom above another structure of this formula, one from the Materials Project in space group Immm."]}, "run_times": {"this_property": ["Our DFT code, r²SCAN single point with Bader charges (5 atoms, 896 k-points): 24 s on 4 vCPUs (Intel Xeon)."]}}